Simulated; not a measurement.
{"material": "amorphous P₀.₉Ta₀.₁O₂.₅ on InP", "family": "amorphous insulators on silicon, germanium and other cubic channels", "design": {"channel": "InP", "host": "P", "guest": "Ta", "share": 0.1, "nitrogen": 0}, "what": "one cell of amorphous P₀.₉Ta₀.₁O₂.₅", "formula": "Ta3O75P27", "method": "Quenched from the melt with the learned potential PET-MAD, which also gave the vibrations, and relaxed with its cell in r²SCAN (our DFT code). The gap with vibrations is from one snapshot, so its difference from the gap at rest is noisy. A gap is at Γ. It passes over one filled level for every 20 anions, and up to as many empty ones that are spread over fewer than ten atoms. The optical permittivity is from r²SCAN in VASP.", "check_against_measurements": {"summary": "This method failed its check, against internal photoemission from one group on 12 channels and photoemission from seven groups on silicon. Between channels, a change in the insulator's conduction edge over the channel's valence edge was 0.68 eV off (root mean square), where 0.5 was allowed and predicting no change gives 0.70. A change of insulator was 0.69 eV off for electrons, against 0.64, and 0.87 for holes, against 0.92. Without silica, both were about twice as far off as predicting no change. Against internal photoemission, the conduction edges of insulators other than silica lay 0.5 eV too low on silicon, on average, and 0.5 eV too high on germanium. Barriers for holes were 0.7 eV too high on average, and Al₂O₃'s and HfO₂'s on silicon 0.9 to 2.3 eV too high. Nine of the alloy channels weren't compared, SiGe among them. The channel's gap, which the barrier for electrons subtracts, is unchecked, as are the density, the permittivity and the bonds.", "properties": {}}, "caveats": ["By our own rule, a cell is partly crystallised if its cations' strongest Bragg peak is over half a perfect crystal's. Glassy ones have 0.15 to 0.4 of it, and some lie between.", "The hybrid's gaps of these glasses can miss those of real films by about 2 eV either way. Silica's is 9.9 eV against a measured 8.9 (Afanas'ev and Stesmans, 2000)."], "quench_ps": 14.1, "partly_crystallised": false, "density_g_cm3": 2.39, "optical_permittivity_zz": 2.18, "gap_ev": {"r2scan": 3.663, "hse06": 4.822, "dielectric_dependent_pbe0": 7.638, "dielectric_dependent_pbe0_with_vibrations": 7.553}, "cations": {"P": {"anions_around": 4.0, "median_bond_angstrom": 1.556}, "Ta": {"anions_around": 6.333, "median_bond_angstrom": 2.016}}, "largest_force_left_ev_angstrom": 0.05, "structure_from_learned_potential": {"lattice_angstrom": [[12.836, 0.0, 0.0], [0.0, 12.836, 0.0], [0.0, 0.0, 12.836]], "sites_fractional": [["P", 0.0513, 0.4899, 0.2496], ["O", 0.0137, 0.5875, 0.3032], ["P", 0.2274, 0.6699, 0.5323], ["O", 0.5339, 0.4952, 0.4094], ["P", 0.2386, 0.5342, 0.3663], ["O", 0.4127, 0.9745, 0.2601], ["O", 0.7143, 0.8465, 0.4279], ["P", 0.4534, 0.4518, 0.3444], ["O", 0.5772, 0.0003, 0.5955], ["O", 0.7325, 0.981, 0.0737], ["Ta", 0.7539, 0.545, 0.114], ["O", 0.8778, 0.8703, 0.1485], ["O", 0.9375, 0.6828, 0.4867], ["O", 0.4891, 0.1557, 0.2587], ["O", 0.3487, 0.9517, 0.6982], ["O", 0.3614, 0.7999, 0.3445], ["O", 0.4491, 0.3299, 0.329], ["P", 0.6325, 0.5312, 0.8779], ["O", 0.7033, 0.8297, 0.2354], ["O", 0.4666, 0.5219, 0.0482], ["O", 0.5982, 0.7419, 0.5519], ["P", 0.4847, 0.4081, 0.9971], ["O", 0.8268, 0.3027, 0.3404], ["P", 0.436, 0.8929, 0.3457], ["P", 0.9228, 0.9549, 0.8535], ["O", 0.3739, 0.6572, 0.7612], ["Ta", 0.8671, 0.6025, 0.3743], ["O", 0.6904, 0.5209, 0.7823], ["O", 0.7794, 0.7016, 0.1164], ["O", 0.1617, 0.8897, 0.672], ["O", 0.3348, 0.4681, 0.39], ["O", 0.1519, 0.6838, 0.6187], ["O", 0.9243, 0.0449, 0.0801], ["O", 0.5426, 0.8429, 0.3335], ["P", 0.243, 0.759, 0.3296], ["O", 0.1113, 0.9909, 0.0359], ["O", 0.6099, 0.5687, 0.1732], ["P", 0.3804, 0.0996, 0.2635], ["P", 0.1132, 0.5513, 0.8439], ["O", 0.8688, 0.7401, 0.2893], ["O", 0.9868, 0.0496, 0.8946], ["O", 0.3906, 0.3666, 0.9529], ["P", 0.4703, 0.7001, 0.8333], ["P", 0.8424, 0.9593, 0.0618], ["O", 0.9413, 0.6878, 0.6853], ["P", 0.9154, 0.7463, 0.5858], ["O", 0.1887, 0.0761, 0.7309], ["O", 0.8472, 0.9747, 0.7724], ["P", 0.8122, 0.7821, 0.1958], ["O", 0.4158, 0.112, 0.5596], ["O", 0.2691, 0.6362, 0.3072], ["O", 0.9864, 0.3947, 0.2642], ["O", 0.2477, 0.01, 0.5194], ["O", 0.1867, 0.8122, 0.2489], ["P", 0.9205, 0.3502, 0.383], ["O", 0.7399, 0.6524, 0.4417], ["O", 0.3399, 0.6602, 0.5387], ["O", 0.0755, 0.5079, 0.1335], ["O", 0.8771, 0.9018, 0.958], ["O", 0.5771, 0.2146, 0.4301], ["P", 0.5194, 0.09, 0.6315], ["O", 0.8953, 0.5228, 0.0572], ["O", 0.6238, 0.2961, 0.251], ["O", 0.7951, 0.775, 0.5833], ["P", 0.5445, 0.2457, 0.3273], ["P", 0.4933, 0.5794, 0.1541], ["O", 0.5795, 0.4252, 0.9197], ["O", 0.3446, 0.1126, 0.382], ["O", 0.0075, 0.3103, 0.4436], ["O", 0.5326, 0.7877, 0.8019], ["O", 0.3043, 0.1275, 0.1867], ["P", 0.701, 0.7469, 0.5069], ["O", 0.719, 0.3981, 0.1161], ["P", 0.6616, 0.8946, 0.3305], ["P", 0.2884, 0.6874, 0.8477], ["O", 0.2311, 0.5894, 0.8888], ["P", 0.2374, 0.9799, 0.6968], ["O", 0.426, 0.9494, 0.4514], ["P", 0.0064, 0.5686, 0.0435], ["O", 0.5341, 0.3437, 0.0904], ["O", 0.5263, 0.5985, 0.8683], ["O", 0.6893, 0.5723, 0.9758], ["P", 0.3499, 0.0452, 0.4853], ["O", 0.7999, 0.5481, 0.2536], ["O", 0.0572, 0.5108, 0.9477], ["Ta", 0.0707, 0.779, 0.7272], ["O", 0.2167, 0.7719, 0.8148], ["O", 0.8905, 0.4686, 0.4238], ["O", 0.1687, 0.4679, 0.295], ["O", 0.1255, 0.4724, 0.7651], ["O", 0.1818, 0.5642, 0.4666], ["O", 0.9881, 0.8395, 0.5972], ["O", 0.3799, 0.7194, 0.9249], ["P", 0.6475, 0.3013, 0.1261], ["O", 0.0053, 0.8675, 0.8216], ["O", 0.1959, 0.7566, 0.4419], ["P", 0.0338, 0.0726, 0.0128], ["O", 0.6558, 0.0064, 0.3231], ["O", 0.4372, 0.495, 0.2318], ["O", 0.0622, 0.6561, 0.8223], ["O", 0.446, 0.6816, 0.1642], ["O", 0.0502, 0.1847, 0.0256], ["O", 0.5294, 0.1739, 0.7056], ["O", 0.6794, 0.2043, 0.0804], ["O", 0.0169, 0.6809, 0.05]]}, "structure_after_r2scan": {"lattice_angstrom": [[12.651, -0.519, 0.358], [-0.519, 11.664, -0.943], [0.358, -0.943, 12.249]], "sites_fractional": [["P", 0.0146, 0.4231, 0.2262], ["O", 0.9894, 0.5391, 0.2933], ["P", 0.2176, 0.6542, 0.524], ["O", 0.4996, 0.5292, 0.3804], ["P", 0.2042, 0.4947, 0.336], ["O", 0.4369, 0.9401, 0.269], ["O", 0.6992, 0.8512, 0.4883], ["P", 0.4319, 0.4582, 0.3023], ["O", 0.5428, 0.9631, 0.6448], ["O", 0.7551, 0.0382, 0.1636], ["Ta", 0.7545, 0.5455, 0.0764], ["O", 0.8911, 0.8984, 0.1934], ["O", 0.926, 0.6568, 0.4951], ["O", 0.5153, 0.1338, 0.2539], ["O", 0.3576, 0.9998, 0.7154], ["O", 0.3576, 0.753, 0.3303], ["O", 0.4529, 0.3267, 0.2653], ["P", 0.64, 0.5541, 0.8328], ["O", 0.7151, 0.853, 0.2869], ["O", 0.4633, 0.5173, 0.002], ["O", 0.5945, 0.7167, 0.6121], ["P", 0.4791, 0.3952, 0.9227], ["O", 0.8312, 0.2053, 0.3843], ["P", 0.4347, 0.8602, 0.3575], ["P", 0.9314, 0.9952, 0.899], ["O", 0.3977, 0.71, 0.7489], ["Ta", 0.8425, 0.5749, 0.3667], ["O", 0.7043, 0.5536, 0.7317], ["O", 0.7782, 0.7175, 0.1278], ["O", 0.1726, 0.9203, 0.6887], ["O", 0.307, 0.4367, 0.3417], ["O", 0.1503, 0.6805, 0.6261], ["O", 0.9573, 0.0916, 0.1499], ["O", 0.5401, 0.8114, 0.37], ["P", 0.2294, 0.7404, 0.3213], ["O", 0.1218, 0.9985, 0.0551], ["O", 0.6045, 0.546, 0.1414], ["P", 0.4026, 0.0711, 0.2676], ["P", 0.125, 0.5499, 0.8227], ["O", 0.87, 0.7391, 0.3093], ["O", 0.002, 0.1027, 0.9514], ["O", 0.3815, 0.35, 0.8726], ["P", 0.4905, 0.7482, 0.8387], ["P", 0.8606, 0.0044, 0.1286], ["O", 0.9401, 0.6846, 0.7062], ["P", 0.9148, 0.7365, 0.6057], ["O", 0.2043, 0.1382, 0.7655], ["O", 0.8617, 0.0097, 0.8143], ["P", 0.8182, 0.7975, 0.2289], ["O", 0.4511, 0.1251, 0.579], ["O", 0.2225, 0.6031, 0.2746], ["O", 0.9382, 0.3228, 0.2464], ["O", 0.2572, 0.0536, 0.5623], ["O", 0.1906, 0.819, 0.2577], ["P", 0.9007, 0.3108, 0.3898], ["O", 0.722, 0.6401, 0.4524], ["O", 0.3311, 0.6448, 0.5191], ["O", 0.0275, 0.4326, 0.1023], ["O", 0.8738, 0.9436, 0.0038], ["O", 0.6181, 0.305, 0.3713], ["P", 0.4823, 0.0574, 0.7002], ["O", 0.9009, 0.5366, 0.0162], ["O", 0.6227, 0.2829, 0.1612], ["O", 0.7962, 0.7711, 0.6171], ["P", 0.5632, 0.2665, 0.2716], ["P", 0.4952, 0.5805, 0.1192], ["O", 0.5772, 0.4307, 0.8445], ["O", 0.365, 0.1104, 0.396], ["O", 0.0015, 0.3455, 0.4428], ["O", 0.5595, 0.8527, 0.844], ["O", 0.3234, 0.0802, 0.1917], ["P", 0.6922, 0.7362, 0.5492], ["O", 0.7206, 0.3816, 0.0227], ["P", 0.6503, 0.899, 0.3948], ["P", 0.3036, 0.7199, 0.8427], ["O", 0.248, 0.5995, 0.8578], ["P", 0.242, 0.0343, 0.7017], ["O", 0.3917, 0.9283, 0.467], ["P", 0.0207, 0.544, 0.0386], ["O", 0.5276, 0.3218, 0.0033], ["O", 0.5392, 0.6312, 0.843], ["O", 0.6951, 0.589, 0.9435], ["P", 0.3676, 0.0625, 0.5073], ["O", 0.7879, 0.5278, 0.222], ["O", 0.0805, 0.4922, 0.9278], ["Ta", 0.0767, 0.7952, 0.7473], ["O", 0.2275, 0.8051, 0.8279], ["O", 0.8341, 0.4283, 0.4055], ["O", 0.1327, 0.4064, 0.2636], ["O", 0.1287, 0.4676, 0.7223], ["O", 0.1585, 0.5345, 0.4528], ["O", 0.9964, 0.8414, 0.6169], ["O", 0.389, 0.7532, 0.9336], ["P", 0.6386, 0.2758, 0.0283], ["O", 0.0097, 0.8953, 0.8558], ["O", 0.1861, 0.745, 0.4438], ["P", 0.0689, 0.106, 0.0667], ["O", 0.6218, 0.0171, 0.4089], ["O", 0.414, 0.5037, 0.1921], ["O", 0.0691, 0.6621, 0.8352], ["O", 0.4763, 0.7028, 0.1391], ["O", 0.1115, 0.2257, 0.1007], ["O", 0.5068, 0.1557, 0.7845], ["O", 0.6632, 0.1637, 0.9716], ["O", 0.067, 0.6519, 0.0977]]}, "run_times": ["r²SCAN and HSE06 on the channel's crystal in our DFT code (8 atoms): 28 s on 16 vCPUs (AMD EPYC).", "melt, quench and vibrations of the glass with PET-MAD, 6 runs (105 atoms): 2,203 to 3,036 s each on 4 vCPUs (AMD EPYC).", "r²SCAN relaxation of the glass in our DFT code, 6 runs (105 atoms): 554 to 1,867 s each on 16 vCPUs (AMD EPYC, Intel Xeon).", "levels of the glass in our DFT code, once with HSE06 and twice with dielectric-dependent PBE0, 6 runs (105 atoms): 266 to 428 s each on 16 vCPUs (AMD EPYC).", "melt and quench of the insulator on the channel with PET-MAD, 10 runs (247 atoms): 791 to 1,487 s each on 16 vCPUs (AMD EPYC, Intel Xeon).", "r²SCAN relaxation of the stack in our DFT code, 10 runs (247 atoms): 328 to 906 s each on 16 vCPUs (AMD EPYC, Intel Xeon)."]}